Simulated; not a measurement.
{"formula": "ZnTe", "space_group": "P6_3mc", "property": "point defect", "of": {"defect": "Zn vacancy"}, "method": {"name": "HSE06 supercell at one k-point, with the atoms held where r²SCAN+rVV10 left them after a search in PBEsol, and corrected for its size", "program": "VASP 6.6.1, with our DFT code for the band gap and the permittivities, and pydefect 0.10.1 for the correction", "known_error": "This sort of defect wasn't checked systematically, but donors' levels deeper than 0.1 eV were 0.3 eV from measured ones on average, and anion vacancies' 0.5 eV."}, "notes": ["Charges from +4 to −2 were calculated, in a supercell of 48 atoms whose images lie 11.1 Å apart. There, at one mean-value k-point, away from Γ, VASP relaxed 29 defect structures with PBEsol, and then, with r²SCAN+rVV10, the best at each charge that the defect held. A relaxation stops, often at its first step in the second functional, once it is predicted to gain under 4 meV more in the first or 8 meV in the second, and that gain is counted. One that runs out of steps may have up to 50 meV left. The size correction (after Kumagai and Oba) uses a static permittivity of 9.8 to 10.3 by axis.", "At a charge of 0 or above, the vacancy's holes can bond the anions around it in many ways. So further starting structures brought those anions together, or moved one towards the empty site. The most promising new structures, if any, were also relaxed in r²SCAN+rVV10, and count where it finds them clearly lower. A still lower one isn't ruled out.", "The remaining notes are on the crystal's structure and ground state.", "A real form can lie above another if it is made at high pressure or temperature. DFT can also misrank two forms, as r²SCAN puts rutile above anatase, and hcp Co above bcc.", "The gap in r²SCAN+rVV10 is typically 20 to 30% too narrow, by our tests.", "With spin–orbit coupling a gap in r²SCAN+rVV10 is usually too narrow, so it needn't be nearer the real one than the gap without."], "caution": "Some of these results are doubtful; see the notes after them.", "values": {"host_band_gap_eV": 2.34, "stable_charges": [0, -1, -2], "transition_levels": [{"charges": "0/-1", "above_valence_band_eV": null, "below_conduction_band_eV": null}, {"charges": "-1/-2", "above_valence_band_eV": null, "below_conduction_band_eV": null}]}, "structure": {"cell": {"a": 4.288, "c": 7.065}, "sites": [["Zn", "2b", "1/3", "2/3", 0], ["Te", "2b", "1/3", "2/3", 0.3732]], "relaxed_in": "r²SCAN+rVV10", "starting_structure": "a measured one from the Crystallography Open Database"}, "ground_state": {"method": "r²SCAN+rVV10", "program": "our DFT code", "energy_above_hull_meV_per_atom": 6, "magnetic_order": "none"}, "notes_on_the_results": {"notes": ["VASP then ran HSE06 on three of the defect's structures and on the perfect cell, with the atoms held. Those are the states that were stable in r²SCAN or might become so, and the hybrid hasn't tested any other charge. The valence-band top is the perfect cell's highest level, moved by r²SCAN's step from its k-point to the true top, and the gap of 2.3 eV is HSE06's by our DFT code. These values leave out spin–orbit coupling, which narrows the ground state's gap by 0.28 eV.", "A carrier is widely spread in the hybrid. In so small a cell its exchange with itself and the size correction then make its level too deep, so that isn't settled. In our tests such acceptors came out 0.15 to 0.35 eV deeper than measured.", "As the Fermi level rises through the gap, the defect's charge goes from 0 to −1, then −2. (0/−1) isn't settled, and came out 0.13 eV above the valence-band top and 2.22 eV below the conduction-band bottom. (−1/−2) isn't settled, and came out 0.54 eV above the valence-band top and 1.80 eV below the conduction-band bottom. No positive state was found to be stable in the gap.", "Counting from the valence-band top, the study from r²SCAN+rVV10's energies, in the same gap, has (0/−1) at 0.03 eV; (−1/−2) at 0.38 eV.", "At a charge of −2, its 4 nearest Te (at first 2.63 Å away) move about 0.15 Å inwards. At a charge of −1, with one unpaired electron, its 4 nearest Te (at first 2.63 Å away) move about 0.15 Å inwards. At a charge of 0, its 4 nearest Te (at first 2.63 Å away) move about 0.2 Å inwards.", "At a charge of 0 and −1 a carrier has a wide orbital, which in so small a cell gains up to 0.10 eV too much by exchange with itself, so it may be bound that much less.", "In r²SCAN another spin lay about as low at a charge of 0. The hybrid wasn't run with that spin, so such a charge may be more stable than it seems here.", "The remaining notes are on the crystal's structure and ground state.", "The crystal lies 6 meV per atom above another structure of this formula, a measured one (COD 1540181) in space group F-43m."]}, "run_times": {"this_property": ["Our DFT code, r²SCAN single point, 2 runs (4 atoms): 5 s (108 k-points) and 8 s (486 k-points) on 4 vCPUs (AMD EPYC).", "Our DFT code, r²SCAN single point with band energies, 3 runs (4 atoms): from 5 s (108 k-points, bands at 3 k-points) to 9 s (108 k-points, bands at 64 k-points) on 4 vCPUs (AMD EPYC), summing to 21 s.", "Our DFT code, HSE06 single point with band energies (4 atoms, 108 k-points, bands at 2 k-points): 36 s on 16 vCPUs (AMD EPYC).", "Our DFT code, r²SCAN DFPT Γ-point phonons, permittivity and Born charges with their ground state (4 atoms, 196 k-points, 600-point k-mesh for the density and further k-points of its own for the field's response): 79 s on 4 vCPUs (AMD EPYC).", "pydefect, finite-size charge corrections, 29 runs: 2 to 3 s each on 4 vCPUs, summing to 63 s.", "Its runs, timed or not, include those on the perfect crystal, and the semilocal search for the defect's structures."]}}